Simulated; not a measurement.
{"formula": "Ba3CdSb2O9", "space_group": "P-3m1", "property": "relaxed structure and formation energy", "method": {"name": "r²SCAN", "program": "dft", "known_error": "On oxides and halides in our tests, it missed measured formation enthalpies by 0.07 eV per atom and volumes by 1% on average. Its competing phases and elements may have used any of our builds. Put on one zero, their energies agreed within 0.13 meV per atom in nine of ten, but about one magnetic run in fifty ended in another state."}, "notes": ["A learned potential took the relaxation's first steps, and DFT finished it. No distortion of lower symmetry was looked for, except any that an order of spins or orbitals brings, so the crystal may be unstable against one.", "The values with spin–orbit coupling rest on a further run, with no atom moved. All the others leave it out.", "The hull is built from a list of measured and predicted phases of these elements, in the same method. Most of those were relaxed by a learned potential and then loosely by DFT, which in a few left the potential's cell as it was.", "A label such as Ba1 counts that element's sites, in the structure's order.", "The formation energy is relative to bcc Ba, hcp Cd, rhombohedral Sb and O₂ molecules.", "The gap of an oxide of Zn, Cd, In or tetravalent Sn in r²SCAN is often half the real one."], "structure": {"cell": {"a": 5.874, "c": 7.263}, "sites": [["Ba", "1a", 0, 0, 0], ["Ba", "2d", "1/3", "2/3", 0.3436], ["Cd", "1b", 0, 0, 0.5], ["Sb", "2d", "1/3", "2/3", 0.8351], ["O", "3e", 0.5, 0, 0], ["O", "6i", 0.175, 0.825, 0.6869]], "relaxed_in": "r²SCAN", "before_relaxation": {"source": "a calculated one, made by putting other elements into a structure from the Materials Project or the Crystallography Open Database and relaxing it with the learned potential PET-OMat", "space_group": "P-3m1", "cell": {"a": 5.96, "c": 7.361}, "sites": [["Ba", "1a", 0, 0, 0], ["Ba", "2d", "1/3", "2/3", 0.3416], ["Cd", "1b", 0, 0, 0.5], ["Sb", "2d", "1/3", "2/3", 0.834], ["O", "3e", 0.5, 0, 0], ["O", "6i", 0.1748, 0.8252, 0.6864]]}}, "values": {"formation_energy_eV_per_atom": -2.28, "energy_above_hull_meV_per_atom": 7, "cohesive_energy_eV_per_atom": 4.8, "band_gap_eV": 1.05, "gap_is_direct": false, "least_direct_gap_eV": 1.22, "density_g_per_cm3": 6.98, "volume_Å3_per_atom": 14.47, "magnetic_order": "none", "formation_energy_with_spin_orbit_eV_per_atom": -2.275, "band_gap_with_spin_orbit_eV": 1.04, "least_direct_gap_with_spin_orbit_eV": 1.19, "dimensions_of_bonding": 3, "is_polar": false, "nearest_neighbours_Å": {"Sb–O": 1.94, "Cd–O": 2.24, "Ba–O": 2.89}, "neighbours": {"Ba1": "12 O (6 at 2.89 and 6 at 2.94 Å) [BaO₁₂ cuboctahedron]", "Ba2": "12 O (6 at 2.95, 3 at 2.97 and 3 at 3.02 Å) [BaO₁₂ cuboctahedron]", "Cd": "6 O at 2.24 Å [CdO₆ octahedron]", "Sb": "6 O (3 at 1.94 and 3 at 2.08 Å) [SbO₆ octahedron]", "O1": "2 Sb at 2.08 Å (180° apart) and 4 Ba (2 at 2.94 and 2 at 3.02 Å)", "O2": "1 Sb at 1.94 Å, 1 Cd at 2.24 Å (Sb–O–Cd 176°) and 4 Ba (1 at 2.89, 2 at 2.95 and 1 at 2.97 Å)"}, "shortest_distances_of_other_pairs_Å": {"Ba–Sb": 3.57, "Ba–Cd": 3.58}, "lowest_mixture_of_other_formulas": [{"formula": "Ba4Sb2O9", "space_group": "P6_3/m", "share_of_atoms": 0.667, "formation_energy_eV_per_atom": -2.485, "structure_is_by_analogy": true}, {"formula": "BaSb2O6", "space_group": "P-31m", "share_of_atoms": 0.2, "formation_energy_eV_per_atom": -2.075, "structure_is_from": "the Materials Project"}, {"formula": "CdO", "space_group": "Fm-3m", "share_of_atoms": 0.133, "formation_energy_eV_per_atom": -1.257, "structure_is_from": "the Materials Project"}], "energy_above_that_mixture_meV_per_atom": -41}, "notes_on_the_results": {"notes": ["Through its 12 O, Ba1 shares faces with 6 Ba, 2 Cd and 6 Sb, and corners with 12 Ba. Through its 12 O, Ba2 shares faces with 6 Ba, 3 Cd and 5 Sb, and corners with 12 Ba. Through its 6 O, Cd shares faces with 8 Ba, and corners with 6 Sb. Through its 6 O, Sb shares faces with 8 Ba, and corners with 3 Cd and 3 Sb (Sb–O–Sb 180°).", "The crystal lies 7 meV per atom above another structure of this formula, one built by analogy with a form of Ba₃MnSb₂O₉, in space group C2/c. That structure has a formation energy of −2.287 eV per atom and 15.4 Å³ per atom, and is listed with 30 atoms in its primitive cell. On its own mesh of k-points, that structure's gap is 3.1 eV in r²SCAN.", "The relaxed crystal is itself among the listed phases, one from OQMD.", "No moments survive from a start with parallel spins.", "The band gap is indirect, from A to Γ. The least direct gap lies at Γ."]}, "run_times": {"relaxation_and_ground_state": ["The learned potential PET-MAD, first guess at the structure, which DFT may not use (15 atoms): 11 s on 4 vCPUs (Intel Xeon).", "r²SCAN single point, 3 runs (15 atoms): from 4 s (36 k-points) to 9 s (240 k-points) on 4 vCPUs (AMD EPYC), summing to 21 s.", "r²SCAN relaxation (15 atoms, 4×4×4 k-mesh, 7 steps): 29 s on 4 vCPUs (Intel Xeon).", "r²SCAN single point with band energies, 2 runs (15 atoms, 4×4×4 k-mesh): 6 s (bands at 6 k-points) and 8 s (bands at 39 k-points) on 4 vCPUs (AMD EPYC).", "r²SCAN+SOC single point with band energies (15 atoms, 36 k-points, bands at 7 k-points): 4 s on 16 vCPUs (AMD EPYC).", "Together these used 6.1 vCPU-minutes."]}}